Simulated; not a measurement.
{"formula": "CaAl2Si2O8", "space_group": "P2_1", "property": "large polarons", "method": {"name": "r²SCAN, by Fröhlich's model and Feynman's solution of it, from the band masses, the Born charges and the vibrations at Γ", "program": "dft", "known_error": "In our tests on six simple semiconductors and halides, the electrons' coupling lay within 20% of the value that follows from measurements in five (listed by Devreese, arXiv:cond-mat/0004497) and was half of it in CuCl (whose measured phonon we took from memory), and holes, edges of d or f bands and compounds of Pb, Bi or Po weren't tested."}, "notes": ["Masses are in electron masses, at the polar phonons' energy from each band edge, and α is the Fröhlich coupling. The model leaves out short-range forces, which can trap a carrier whatever its α.", "The remaining notes are on the crystal's structure and ground state.", "The gap in r²SCAN is typically 20 to 30% too narrow, by our tests."], "caution": "Some of these results are doubtful; see the notes after them.", "structure": {"cell": {"a": 4.85, "b": 8.586, "c": 8.233, "beta": 90.25}, "sites": [["Ca", "2a", 0.1368, 0, 0.2501], ["Al", "2a", 0.1006, 0.6681, 0.4356], ["Al", "2a", 0.3988, 0.3711, 0.0708], ["Si", "2a", 0.0949, 0.6824, 0.0486], ["Si", "2a", 0.3894, 0.3587, 0.4494], ["O", "2a", 0.0023, 0.1725, 0.7655], ["O", "2a", 0.1728, 0.2106, 0.0681], ["O", "2a", 0.1895, 0.2054, 0.442], ["O", "2a", 0.2186, 0.5003, 0.5379], ["O", "2a", 0.2318, 0.5263, 0.9701], ["O", "2a", 0.3046, 0.8309, 0.0418], ["O", "2a", 0.339, 0.8228, 0.4405], ["O", "2a", 0.4758, 0.411, 0.2704]], "relaxed_in": "r²SCAN", "starting_structure": "a calculated one from the Open Quantum Materials Database"}, "values": {"electron_frohlich_coupling": 2.53, "electron_polaron_binding_meV": 176, "electron_polaron_mass_m_e": 0.85, "hole_frohlich_coupling": 8.21, "hole_polaron_binding_meV": null, "hole_polaron_mass_m_e": null, "mean_longitudinal_polar_phonon_meV": 67}, "ground_state": {"method": "r²SCAN", "program": "dft", "energy_above_hull_meV_per_atom": 4, "magnetic_order": "none"}, "notes_on_the_results": {"notes": ["ε∞ is 2.48 and ε₀ is 5.98, and 1/ε∞ − 1/ε₀, as a mean over directions, is 0.234. The longitudinal polar modes that screen most lie between 18 and 140 meV. One mean stands for them only roughly.", "Electrons, at Γ: the conductivity mass is 0.51, and α uses ⟨√m⟩² = 0.51. Summed over the polar modes, α is 2.53, and with a mean phonon of 67 meV the length √(ħ/2mω) is 10.5 Å. The polaron is bound by 176 meV, and its mass is 0.85.", "Holes, at Γ: the conductivity mass is 5.2, and α uses ⟨√m⟩² = 5.3. Summed over the polar modes, α is 8.21, and with a mean phonon of 67 meV the length √(ħ/2mω) is 3.3 Å. The polaron is bound by 675 meV, and its mass is 200. The polaron's binding and mass count as no value, since so strongly coupled a carrier may well trap itself and hop, which a large polaron's model doesn't describe."]}, "run_times": {"this_property": ["r²SCAN DFPT Γ-point phonons, permittivity and Born charges with their ground state (26 atoms, 36 k-points, further k-points of its own for the field's response): 98 s on 16 vCPUs (Intel Xeon).", "r²SCAN single point with band energies (26 atoms, 36 k-points, bands at 105 k-points): 19 s on 16 vCPUs (AMD EPYC).", "Together these used 31 vCPU-minutes."]}}